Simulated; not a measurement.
{"formula": "Na2Y2NpSe6", "space_group": "C2/m", "property": "magnetic ground state among collinear orders", "method": {"name": "r²SCAN+rVV10", "program": "dft", "known_error": "On compounds of Ce, Yb and the actinides in our tests, it told rightly whether a magnet has a net moment or is an antiferromagnet in 29 of 41, and gave moments to 30 of 43 that have no magnetic order."}, "notes": ["The moments are spins alone, and a site's is that within a sphere whose radius is about 0.4 of its atom's shortest bond.", "A label such as Se1 counts that element's sites, in the structure's order.", "The values with spin–orbit coupling rest on a further run, with no atom moved and the spins started along c. All the others leave it out. A small change in an actinide's spin doesn't show that the coupling matters little.", "A partly filled 5f shell has several states in r²SCAN, and a calculation can end in one that is up to 0.1 eV per atom above the lowest, with another gap and another ranking of the magnetic orders.", "The moments on neptunium are the spins alone, without the orbital moment, which opposes the spin and is usually as large or larger. The real moments on neptunium, and their order, may be quite different, or they may vanish.", "r²SCAN puts the filled 5f levels of neptunium too high and the empty ones too low, so the real gap may be much wider than r²SCAN's.", "With spin–orbit coupling a gap in r²SCAN+rVV10 is usually too narrow, so it needn't be nearer the real one than the gap without."], "caution": "Some of these results are doubtful; see the notes after them.", "structure": {"cell": {"a": 7.133, "b": 12.327, "c": 7.25, "beta": 109.17}, "sites": [["Na", "4g", 0, 0.1684, 0], ["Y", "4h", 0, 0.3339, 0.5], ["Np", "2c", 0, 0, 0.5], ["Se", "4i", 0.2511, 0, 0.2694], ["Se", "8j", 0.2414, 0.1654, 0.7308]], "relaxed_in": "r²SCAN+rVV10", "starting_structure": "a calculated one from the Alexandria database"}, "values": {"magnetic_order": "antiferromagnetic", "kind_of_order_is_decided_in_this_method": true, "net_moment_μB_per_formula_unit": 0.0, "site_moments_μB": {"Np": [3.05, -3.05], "Se1": [0.03, -0.03], "Se2": [0.03, -0.03]}, "with_spin_orbit": {"sizes_of_spin_moments_μB": {"Np": 2.88}}, "without_it_on_the_same_k_points": {"sizes_of_spin_moments_μB": {"Np": 3.05}}, "list_of_orders": [{"order": "the ground state's order (spins opposed in 2/3 of the Np–Np pairs at 7.13 Å and all at 7.25 Å)", "energy_meV_per_magnetic_atom": -1.4}, {"order": "spins opposed in 2/3 of the Np–Np pairs at 7.13 Å and none at 7.25 Å", "energy_meV_per_magnetic_atom": -1.2}, {"order": "spins opposed in none of the Np–Np pairs at 7.13 Å and all at 7.25 Å", "energy_meV_per_magnetic_atom": -0.6}, {"order": "parallel spins", "energy_meV_per_magnetic_atom": 0}]}, "ground_state": {"method": "r²SCAN+rVV10", "program": "dft", "energy_above_hull_meV_per_atom": 35}, "notes_on_the_results": {"notes": ["By their coarse meshes of k-points, the list's energies can be several meV off.", "Spins are opposed in 2/3 of the Np–Np pairs at 7.13 Å and in all at 7.25 Å. With its spins parallel, the net moment is 3.00 μB per formula unit, which counts the spin outside the spheres too. The spins lie 7.1 Å or more apart and hardly couple, so they would be paramagnetic at all but the lowest temperatures.", "This is the lowest state found from six collinear starts. The list's distances and energies, per Np, are from rougher runs with fewer k-points, on the structure relaxed from parallel spins. With the full k-points, and relaxed only where that promised a gain, this state lies 1.2 meV per Np below parallel spins. Relaxing this order promised next to no gain, so its structure is the one to which the parallel start relaxed.", "The ground state's band edges weren't searched for again with spin–orbit coupling, so its gap with that may be too wide."]}}